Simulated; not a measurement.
{"fragment": "N", "formula": "N", "covered_by": "NH*, 14 in the cell, or 12.6 a nm²", "face": "Mo(321)", "about": "Part of a network of reactions for the thermal atomic layer deposition of Mo on itself. The slab was cut from the crystal at rev-vdW-DF2's lattice (a = 3.149 Å), and is 8.2 Å thick, with its lowest 45% of atoms held. It has narrow (110) terraces, between close-packed steps. In rev-vdW-DF2's tests of this slab with Cl, CO and an adatom, a finer k-mesh than the energies' moved an energy of adsorption by up to 0.02 eV (0.9%), a wider cell (where the site was the same) by 0.010 eV (0.5%), and more held layers by 0.007 eV (0.4%), where the percentages are of those energies' mean size.", "method": "Plane-wave PAW DFT in our DFT code. rev-vdW-DF2 made the structures and vibrations, from starts that learned potentials proposed, and r²SCAN+rVV10, optB88-vdW and RPBE are single points on those structures. optB88-vdW is close kin to rev-vdW-DF2, so their agreement shows little. RPBE has no dispersion, so it binds large fragments too weakly, to the slab and to each other. A star marks what is adsorbed. Energies are electronic, with no zero-point energy unless they say so. PET-MAD ran with D3 dispersion. The slab is Mo66, with its lowest 30 atoms held, in a cell of 1.11 nm² by 25 Å, with a dipole correction. Its k-mesh is 2×2 shifted for structures and 3×3 for energies, which are extrapolated from a Gaussian smearing of 0.2 eV. Each energy had a search for lower electronic states. rev-vdW-DF2's also tested for a magnet, and the other methods have spin only where it found one. In a bond or a structure the slab's atoms are marked (s) and the layer's (l), and z is from the slab's highest atom under the layer alone. Atoms count as bonded within 1.22 times the sum of their covalent radii plus 0.1 Å, and hollows of different stacking aren't told apart. Wavenumbers are with the slab held still, so by the reduced mass the stretch of a bond to one of its atoms is too low, by up to about half where that atom is much the lighter. The layer is held still too, so the stretch of a heavy atom's bond to one of its light atoms can be several times too low. The layer's copies are spectators, and whatever the equation names is added to them. Every structure has that same count, which stay whole on the slab but are arranged anew, and its energy is taken against the layer alone, as its own search arranged it, which needn't be the lowest way. What is added can squeeze the spectators into the rest of a small cell, which can cost more than on a wide face at this coverage. Only a metal atom that is added, bare or in a complex, may bond to spectators, and not if one of its ligands is their like. Any other bond to one counts as another species, and so as another step. Whether such a layer would form, or last at a process's temperature, isn't tested here.", "the_layer_alone_in_rev-vdW-DF2": {"copies_by_their_bonds": {"N to 3 Mo": 6, "N to 4 Mo": 6, "N to 2 Mo": 2}}, "known_errors": ["Against 9 binding energies of H, O and small molecules on Ru, Rh and Ir, derived from measurements, the mean absolute error was 0.33 eV (29% of the mean size) in rev-vdW-DF2, 0.49 (43%) in r²SCAN+rVV10, 0.33 (29%) in optB88-vdW and 0.29 (25%) in RPBE. In rev-vdW-DF2, all of them were too strong. RPBE's error is mostly that of NH₃ and two alkanes, which it binds too weakly or not at all. In rev-vdW-DF2, 7 differences between them of over 0.2 eV (0.61 on average) were 25% off, and 100% had the right sign. So rev-vdW-DF2 missed our pass mark (0.2 eV and 25%, with differences under 50% off and 85% right in sign). Trends between faces are barely tested. No measured case had a halogen, a precursor or a large ligand, or was on Mo or a compound.", "That check is of clean faces. Among spectators only two values were checked, water's binding among O on Ru and CO's barrier to burning among O on Rh (with 0.44 of a layer, against the measured 0.5), and the mean absolute error was 0.18 eV (20% of the mean size) in rev-vdW-DF2, 0.33 (37%) in r²SCAN+rVV10, 0.18 (21%) in optB88-vdW and 0.27 (30%) in RPBE. These are too few for a pass.", "A lower arrangement may exist. A fragment that is no step's reactant has seldom had such a start.", "Of 161 random states and tops on covered faces, a search twice as long from another seed found one lower by over 0.1 eV for 29 (18%), by 1.12 eV at most, and only a higher one for 25. It found one for 1 of the 2 that had none.", "In 14 random cases with no spin in the narrower cells, VASP's r²SCAN+rVV10 gave the saddles' heights over their two ends within 0.008 eV of this program's on average (1.0% of their mean size), and 0.04 eV at worst."], "search": "The learned potential PET-MAD relaxed 68 starts, and then 32 changes to the lowest. Some were set aside, as it bonded to a spectator (4 starts); two spectators came within bonding distance (2 starts); a spectator broke up (2 starts). Another learned potential relaxed the lowest again. DFT relaxed 4 of the proposed structures.", "reaction": "NH3(g) → N* + 1.5 H2(g)", "its_energy_eV": {"covered": {"rev-vdW-DF2": -0.46, "r²SCAN+rVV10": -0.44, "optB88-vdW": -0.53, "RPBE": -0.21, "range": "0.32 eV, 78% of their mean size (0.09 eV without RPBE)", "signs": "agree"}, "clean": {"rev-vdW-DF2": -0.85, "r²SCAN+rVV10": -0.86, "optB88-vdW": -0.89, "RPBE": -0.5}}, "rise_from_the_clean_face_eV": {"rev-vdW-DF2": 0.39, "r²SCAN+rVV10": 0.42, "optB88-vdW": 0.36, "RPBE": 0.29, "range": "0.13 eV, 36% of their mean size (0.06 eV without RPBE)", "signs": "agree"}, "in_rev-vdW-DF2": {"bonded": "N to 4 Mo", "bonded_on_the_clean_face": "N to 3 Mo", "bonds_to_the_slab_Å": {"N1–Mo(s)": [2.02, 2.04, 2.11, 2.13]}, "bader_charge_e": -1.23, "work_function_eV": {"the_layer_alone": 3.3, "with_it": 3.49}, "wavenumbers_cm-1": "479 533 579", "to_the_nearest_spectators_Å": ["N1–N(l) 2.72", "N1–N(l) 2.72", "N1–N(l) 2.90"], "structure_Å": "N1 0.00 0.00 -0.30; Mo(s) 0.77 -1.15 -1.78; Mo(s) -1.20 0.73 -1.78; Mo(s) 1.59 1.32 -0.85; Mo(s) -1.42 -1.53 0.02; N(l) -1.99 1.85 -0.24; N(l) 2.00 -1.85 -0.24; N(l) -0.22 -2.34 1.41"}, "run_times": ["a search for a fragment's layers with the learned potential PET-MAD (114 atoms): 2,376 s on 16 vCPUs (AMD EPYC).", "anneals by molecular dynamics, and relaxations with a learned potential, and not DFT (94 atoms): 99 s on one shared H100.", "relaxations with a learned potential, and not DFT, 2 runs (94 to 95 atoms): 1 s each on one shared H100.", "rev-vdW-DF2 relaxation of a slab in our DFT code, 8 runs (94 to 95 atoms): 65 to 235 s each on 16 vCPUs (AMD EPYC, Intel Xeon).", "rev-vdW-DF2 single point on a slab in our DFT code, with a search for lower electronic states, 3 runs (94 to 95 atoms): 27 to 463 s each on 16 vCPUs (AMD EPYC).", "a search for a fragment's poses with the learned potential PET-MAD (67 atoms): 57 s on 16 vCPUs (AMD EPYC).", "a search for a fragment's poses among spectators with the learned potential PET-MAD (95 atoms): 509 s on 16 vCPUs (Intel Xeon).", "r²SCAN+rVV10 single point on a slab in our DFT code, with a search for lower electronic states, 2 runs (94 to 95 atoms): 250 to 265 s each on 16 vCPUs (AMD EPYC).", "optB88-vdW single point on a slab in our DFT code, with a search for lower electronic states, 2 runs (94 to 95 atoms): 75 to 123 s each on 16 vCPUs (AMD EPYC, Intel Xeon).", "RPBE single point on a slab in our DFT code, with a search for lower electronic states, 2 runs (94 to 95 atoms): 61 to 62 s each on 16 vCPUs (AMD EPYC).", "rev-vdW-DF2 force constants of an adsorbate by finite differences in our DFT code (95 atoms): 111 s on 16 vCPUs (AMD EPYC)."]}